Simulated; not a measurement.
{"formula": "Dy2Ni3Si5", "space_group": "Ibam", "property": "electric field gradients and quadrupole couplings", "method": {"name": "r²SCAN", "program": "our DFT code", "known_error": "In our tests on 74 crystals, 83 quadrupole couplings of various elements lay typically 10% from the measured ones, and within 25% four times in five, though small ones can be far off."}, "notes": ["The gradients are for atoms at rest. Vzz is the tensor's principal value of largest size. A coupling is the size of eQVzz/h, for the isotope's tabulated quadrupole moment Q (Stone, IAEA, INDC(NDS)-0833, 2021). A site's number counts its element's sites in the structure's order.", "In our tests on five metals of lanthanides with 4f in the core, each relaxed in both codes, our DFT code's and VASP's gradients at atoms other than the lanthanide and Pt differed by up to a quarter, and small ones and their asymmetries by more.", "Any hyperfine field from the 4f moments of Dy is left out.", "The remaining notes are on the crystal's structure and ground state.", "Dy is calculated as trivalent, with its 4f electrons held in the core, so their moment and levels are left out. Its PAW file is pslibrary's, regenerated with an added f projector that was set by agreement with VASP."], "caution": "Some of these results are doubtful; see the notes after them.", "values": {"sites": {"Dy": {"Vzz_1e21_V_per_m2": null}, "Ni1": {"Vzz_1e21_V_per_m2": 2.3, "asymmetry": 0.86, "Vzz_axis": "along b (towards a neighbouring Si)", "isotope": "61Ni", "quadrupole_coupling_size_MHz": 9.0, "highest_NQR_line_MHz": 5.02}, "Ni2": {"Vzz_1e21_V_per_m2": 0.76, "asymmetry": 0.89, "Vzz_axis": "at 23° to its shortest bond (to Si)", "isotope": "61Ni", "quadrupole_coupling_size_MHz": 2.96, "highest_NQR_line_MHz": 1.67}, "Si1": {"Vzz_1e21_V_per_m2": -2.32, "asymmetry": 0.43}, "Si2": {"Vzz_1e21_V_per_m2": -3.41, "asymmetry": 0.4}, "Si3": {"Vzz_1e21_V_per_m2": -3.11, "asymmetry": 0.2}}}, "structure": {"cell": {"a": 9.528, "b": 11.047, "c": 5.62}, "sites": [["Dy", "8j", 0.2366, 0.3691, 0], ["Ni", "4a", 0, 0, 0.25], ["Ni", "8j", 0.1132, 0.6337, 0], ["Si", "4b", 0.5, 0, 0.25], ["Si", "8g", 0, 0.2353, 0.25], ["Si", "8j", 0.1509, 0.1077, 0]], "relaxed_in": "r²SCAN", "starting_structure": "a calculated one from the Materials Project"}, "ground_state": {"method": "r²SCAN", "program": "our DFT code", "energy_above_hull_meV_per_atom": 0, "magnetic_order_without_4f_moments": "none"}, "notes_on_the_results": {"notes": ["In 10²¹ V/m², Vzz comes out as +5.68 (asymmetry 0.79) at Dy. That isn't given as a value, since the 4f electrons are frozen as a round shell, which leaves out their own gradient.", "At Ni2, a coarser mesh of k-points changes the gradient by 7%.", "By Löwdin's projections, Ni1's d orbitals hold 8.89 electrons, and dxy + dx²−y² − (dxz + dyz)/2 − dz² is +0.03, with z along the axis of Vzz; Ni2's d orbitals hold 8.88 electrons, and dxy + dx²−y² − (dxz + dyz)/2 − dz² is +0.02, with z along the axis of Vzz. These counts move charge from anions to cations, so they compare only between sites with like neighbours, and to about 0.03 electron. A positive imbalance makes Vzz more positive, but uneven p orbitals, which aren't counted, often outweigh it.", "The gradient at Ni1 and Ni2 is less sure than the known error says. In our repeats of gradients over 0.3 × 10²¹ V/m² that passed our other checks, our DFT code's and VASP's sizes differed by over a quarter at 17 of 48 sites of Ni and 12 of 44 of Ir, against 4% of all others.", "At Si1, Si2 and Si3, a coarser mesh of k-points may change the gradient by up to a quarter, or by 0.04 × 10²¹ V/m² where it is small.", "Where the asymmetry is near 1, Vzz's sign and axis say little."]}, "run_times": {"this_property": ["Our DFT code, r²SCAN single point with electric field gradients, 2 runs (20 atoms): 21 s (360 k-points) and 55 s (720 k-points) on 16 vCPUs.", "Our DFT code, r²SCAN single point (20 atoms, 360 k-points): 32 s on 16 vCPUs (AMD EPYC).", "Together these used 29 vCPU-minutes."]}}